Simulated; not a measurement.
{"formula": "Nb2Ni2Ir", "space_group": "P4/mbm", "property": "plasma frequency and Fermi velocity", "method": {"name": "r²SCAN", "program": "The DFT code and BoltzTraP2 26.3.1", "known_error": "In our tests on 28 metals, its plasma frequencies missed the measured ones by 13% in the median and were mostly too high, most of all in the magnets Fe and FeSn, at 1.7 and 2.6 times the measured."}, "notes": ["BoltzTraP2 interpolated the bands from 150 irreducible k-points. The sums over the Fermi surface are at 300 K, without spin–orbit coupling. The plasma frequency is Drude's, unscreened. All electrons are taken to have one mean free path λ, which isn't calculated. Correlations that make electrons heavier are left out."], "structure": {"cell": {"a": 6.699, "c": 3.134}, "sites": [["Nb", "4g", 0.1772, 0.6772, 0], ["Ni", "4h", 0.3753, 0.8753, 0.5], ["Ir", "2b", 0, 0, 0.5]], "relaxed_in": "r²SCAN", "starting_structure": "a calculated one from the Alexandria database"}, "values": {"plasma_frequency_eV": 3.47, "rms_fermi_velocity_1e5_m_per_s": 4.2, "resistivity_times_mean_free_path_1e-16_ohm_m2": 17.7, "lowest_plasma_frequency_eV": 2.96, "highest_plasma_frequency_eV": 4.3, "resistivity_times_mean_free_path_along_best_axis_1e-16_ohm_m2": 11.2, "resistivity_times_mean_free_path_along_worst_axis_1e-16_ohm_m2": 25.0}, "ground_state": {"method": "r²SCAN", "program": "dft", "energy_above_hull_meV_per_atom": 32, "magnetic_order": "none"}, "notes_on_the_results": {"notes": ["The plasma frequency is 2.96 eV in the ab plane and 4.30 along c, with a root mean square of 3.47. On their own k-mesh, these sums have 0.37 states per eV and atom at the Fermi level.", "The resistivity times λ is 25.0 × 10⁻¹⁶ Ω m² in the ab plane and 11.2 along c, with a harmonic mean of 17.7."]}, "run_times": {"this_property": ["r²SCAN single point with band energies (10 atoms, 350 k-points, bands at 66 k-points): 25 s on 4 vCPUs (Intel Xeon).", "r²SCAN single point with band energies, 2 runs (10 atoms, 350 k-points): 9 s (bands at 150 k-points) and 11 s (bands at 320 k-points) on 16 vCPUs (AMD EPYC).", "BoltzTraP2, band interpolation and Boltzmann transport, 2 runs (10 atoms, 8 bands): 4 s (66 irreducible k-points) and 5 s (150 irreducible k-points) on 4 vCPUs (AMD EPYC).", "Together these used 7.6 vCPU-minutes."]}}